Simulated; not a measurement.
{"formula": "Cu5Ga2Al", "space_group": "I4/mmm", "property": "optical response and colour of a metal", "method": {"name": "r²SCAN", "program": "dft", "known_error": "In our tests on 21 metals, its reflectance near 633 nm missed the measured one by 4 percentage points in the median, but by 19 to 28 in copper, TiN and AuAl₂, and in an earlier test by 38 in VN."}, "notes": ["The spectrum is that of independent particles, without local fields or spin–orbit coupling. The free electrons' damping isn't calculated, but taken as 0.1 eV. The transitions between bands are smeared by 0.1 eV, and their lifetimes, which would smooth peaks and dips, are left out.", "A reflectance is a flat surface's at normal incidence, and the colour is that of its mirror reflection in daylight. They and ε are means over polarisations. The film is free-standing and has that mean ε, and the sunlight is AM1.5G. The sphere is far smaller than the wavelength, and a value for a range is a mean over photon energy.", "r²SCAN puts the filled d bands of Cu too high, so any transitions from them begin too low, in a true metal by some tenths of an eV.", "The lowest plasmon is taken as the first energy at which ε₁ rises through zero with an ε₂ under 2, or under 5 if that zero is sharp. The strongest peak of energy loss can lie far higher. Over 8 eV ε₁ often grazes zero, so the plasmon can be many eV wide, and another zero could have counted. Its energy hasn't been tested against measurement."], "structure": {"cell": {"a": 3.757, "c": 14.286}, "sites": [["Cu", "2a", 0, 0, 0], ["Cu", "8g", 0, 0.5, 0.1236], ["Ga", "4e", 0, 0, 0.2491], ["Al", "2b", 0, 0, 0.5]], "relaxed_in": "r²SCAN", "starting_structure": "a calculated one from the Alexandria database"}, "values": {"unscreened_plasma_energy_of_free_electrons_eV": 8.24, "least_unscreened_plasma_energy_over_polarisations_eV": 8.02, "polarisation_of_plasmon_and_onset": "none, as they are those of the mean ε", "lowest_plasmon_eV": 16.23, "interband_onset_eV": null, "reflectance_percent": {"450 nm": 63, "550 nm": 67, "633 nm": 67, "650 nm": 68}, "permittivity_at_633_nm": {"ε1": -12, "ε2": 19}, "interband_ε2": {"0.5 eV": 21, "0.75 eV": 11, "1 eV": 28, "1.25 eV": 25, "1.5 eV": 21, "2 eV": 18, "3 eV": 12, "5 eV": 9.0}, "plasmonic_quality_−ε1/ε2_at_633_nm": 0.61, "colour_CIELAB": {"L*": 85, "a*": 0, "b*": 3, "C*": 3}, "sunlight_absorbed_by_an_opaque_piece_percent": 26, "daylight_through_a_10_nm_film_percent": 22, "width_of_hyperbolic_range_eV": 0.0, "absorption_of_a_small_sphere_in_water_um2_per_um3": {"400 to 700 nm": 14, "700 to 1350 nm": 3.4}, "mean_interband_ε2_from_800_to_2500_nm": 21}, "ground_state": {"method": "r²SCAN", "program": "dft", "energy_above_hull_meV_per_atom": 62, "magnetic_order": "none"}, "notes_on_the_results": {"notes": ["The free electrons' plasma energy is 8.24 eV (8.3 across c and 8.0 along c). With the transitions between bands, the lowest plasmon lies at 16.23 eV, where the mean ε₁ rises through zero and ε₂, with the free electrons' part, is 0.75.", "Up to 8 eV, the mean ε₂ of the transitions between bands has local peaks of 28 at 1.1 eV and 9.0 at 5.0 eV. It is already over 1 at 0.3 eV, the lowest energy that is looked at, so no onset is given. A clear window, in which it stays under 1 just above the plasmon, is looked for only where the plasmon lies under 5 eV.", "At 633 nm, by axis, ε is −8.8 + 20i across c and −18 + 17i along c. Depending on the polarisation, it reflects 64% across c and 75% along c, a contrast of 11 points.", "Between 0.5 and 5 eV, a small sphere of it in water absorbs with its most prominent peak at 4.10 eV, where its cross-section for each volume is 65 μm² per μm³ and ε is −2.4 + 6.2i. The sphere's plasmon needs ε₁ near −3.5 and a small ε₂.", "From 4.60 eV to 4.74 eV, ε₁ is negative for one polarisation and positive for another. But to count as hyperbolic it has to be larger in size than ε₂ in both, and no such range is 0.05 eV wide. Within that stretch it comes nearest at 4.68 eV, where ε is −0.98 + 8.3i across c and 0.20 + 8.1i along c."]}, "run_times": {"this_property": ["r²SCAN single point with independent-particle optics (8 atoms, 576 k-points, 96 bands, k·p interpolation between the k-points): 61 s on 4 vCPUs (AMD EPYC)."]}}